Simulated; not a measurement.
{"material": "amorphous SiO₂/largely crystalline HfO₂ with an oxide layer of 75% Ti and 25% Bi", "family": "dipole layers between amorphous silica and largely crystalline hafnia", "design": {"dopant": "Ti", "codopant": "Bi", "share": 25}, "added_cations_1e14_per_cm2": {"Bi": 1.81, "Ti": 5.44}, "method": "Learned potentials made this structure. NEP89 quenched the two films, and PET-MAD relaxed them, and then, with every mass set to 25 u, melted the middle of the stack at 5000 K, held it at 3200 K for 4.5 ps, cooled it to 1400 K in 9 ps and then to 100 K, and relaxed it. r²SCAN at 500 eV (PAW, Γ point, dipole correction) then relaxed it for up to 12 steps, towards 0.12 eV/Å. Atoms tagged 0 stayed where the potentials put them, and those tagged 2 moved as one body. The undoped stacks' and crystalline oxides' values were calculated beforehand in the DFT code, with the same PAW files. A threshold shift is the vacuum step of a blank, which is the same stack with a layer of HfO₂, less this stack's.", "check_against_measurements": "This method missed its check: for six elements, differences between mean shifts were 0.32 V off, where 0.25 was allowed and predicting no change gives 0.44. That supports a large change's direction, and not its size. The other quantities are unchecked. No measured shift was compared for Bi. Measured with Ti alone, in other stacks: about +0.25 V for 1 nm of its oxide (Maeng et al., Applied Physics Letters 96, 082905, 2010).", "limits": "There is no silicon channel, gate metal or fixed charge, and the layer was put at the interface by hand. The potentials have no explicit long-range electrostatics. PET-MAD's energies favour large dipoles more than r²SCAN's do, so it probably exaggerates differences between layers. The slab's free faces can set its gap. The melt's height is fixed by an assumed volume for each oxide, which the added thickness mostly repeats.", "note": "This is one small glass. Its step scatters from glass to glass by 0.6 to 1.2 V, depending on the layer, so only the mean of many is a prediction. A state's shares are as the DFT code divides it among the atoms, and another division would give other shares.", "zero_of_the_shifts": "The blank only adds HfO₂ to HfO₂, which should shift nothing, yet its vacuum step lies 0.26 ± 0.05 V from that of the stack with no layer, for an unknown cause. So the zero of these shifts is unsure by about that much, and those from the blank were mostly more negative than the measured ones.", "threshold_shift_of_all_cells_V": {"mean": -0.28, "standard_error": 0.057, "cells": 126, "mean_from_the_stack_with_no_layer": -0.018}, "r2SCAN": {"vacuum_step_hafnia_less_silica_eV": -0.871, "slab_gap_eV": 2.554, "highest_filled_state_shares": {"O": 0.95, "Si": 0.03, "Hf": 0.01, "Ti": 0.0, "Bi": 0.01}, "lowest_empty_state_shares": {"O": 0.17, "Si": 0.03, "Hf": 0.0, "Ti": 0.8, "Bi": 0.0}, "threshold_shift_V": -0.155, "largest_force_left_eV_per_angstrom": 0.078, "dopants": {"Bi": {"effective_coordination_number": 3.44, "oxygen_bond_angstrom": 2.141, "share_of_its_oxygens_on_Si": 0.25, "share_of_its_oxygens_on_Hf": 0.62}, "Ti": {"effective_coordination_number": 4.65, "oxygen_bond_angstrom": 1.899, "share_of_its_oxygens_on_Si": 0.33, "share_of_its_oxygens_on_Hf": 0.58}}, "Si_O_Si_bridges": 39, "oxygens_on_one_Si": 17, "O_O_bonds": 0}, "structure_from_the_learned_potentials": {"cell_angstrom": [10.5, 10.5, 29.0], "elements": "O Si O Si O O O O O O Si O Si O O O O Si O Si O O O Si O O Si O O O O Si Si Si O O Si O Si O O O O O O O Si Si Si O Si O Si Si O Si O O O O Si O Si Si O O O O O O Si O O Hf O O O O O O O Hf O O Hf O O Hf Hf Hf Hf O O O O O Hf O O O O O Hf O Hf Hf Hf O Hf O Hf Hf O O O Hf O Hf Hf O O O O Hf O O O O O O Hf O O Hf O O Hf O O Hf Hf O O O O Ti Ti Bi O O O Bi O O O O O Ti O O O Ti O Ti O O Ti", "tags": "10001100010110110101101110011001111100011100111000100111100001000000010011211212221112221112221121211221212112211211211221221222211222112112221111111111111111111111111", "positions_angstrom": [[1.693, 3.012, 10.209], [8.499, 0.38, 6.422], [6.005, 5.307, 8.014], [9.253, 5.872, 6.957], [6.79, 2.269, 11.983], [7.05, 3.506, 9.75], [2.183, 1.842, 8.203], [8.112, 10.235, 7.865], [0.698, 2.908, 6.282], [5.021, 8.136, 11.533], [9.8, 2.844, 7.13], [9.916, 6.18, 10.774], [1.025, 1.825, 9.315], [5.594, 0.103, 7.396], [2.752, 0.097, 18.049], [9.474, 2.633, 13.702], [1.512, 9.627, 7.871], [4.893, 7.288, 12.948], [10.091, 1.973, 8.466], [9.285, 7.342, 9.845], [4.274, 4.156, 9.582], [7.318, 10.379, 5.41], [6.379, 10.131, 10.066], [3.259, 3.361, 10.632], [6.922, 10.207, 12.951], [7.854, 5.862, 6.125], [1.434, 7.113, 6.108], [0.328, 4.076, 12.14], [2.485, 8.583, 9.853], [1.994, 0.681, 5.842], [9.397, 4.352, 7.496], [1.132, 9.358, 10.444], [10.364, 2.526, 12.392], [1.956, 0.025, 12.964], [1.822, 9.824, 14.478], [4.94, 5.682, 12.873], [5.011, 2.874, 6.207], [5.503, 6.865, 5.907], [4.252, 7.87, 5.915], [7.913, 7.89, 10.597], [0.984, 0.432, 10.094], [8.521, 0.679, 15.191], [9.069, 6.907, 8.22], [4.816, 9.271, 5.199], [10.323, 8.589, 9.887], [3.023, 4.335, 11.9], [7.839, 3.132, 11.179], [2.5, 8.381, 8.263], [2.096, 2.129, 6.598], [8.59, 2.023, 6.4], [3.887, 4.498, 13.247], [5.71, 4.23, 5.626], [5.738, 3.947, 8.89], [9.691, 5.241, 12.111], [8.224, 4.565, 11.842], [7.161, 0.116, 14.588], [6.479, 7.652, 13.35], [1.685, 7.072, 7.727], [0.053, 6.23, 5.989], [9.991, 10.393, 6.116], [1.025, 9.971, 6.341], [4.558, 3.102, 13.674], [6.66, 10.376, 8.578], [6.28, 5.552, 6.413], [3.852, 8.416, 7.382], [5.303, 1.534, 5.325], [3.381, 3.003, 6.173], [5.571, 2.79, 7.752], [1.128, 8.597, 5.513], [1.042, 1.399, 12.701], [5.718, 0.02, 5.772], [2.946, 6.941, 5.422], [9.514, 5.52, 17.845], [4.597, 9.417, 18.17], [6.306, 9.227, 21.981], [6.282, 5.721, 18.035], [0.764, 1.526, 16.092], [6.304, 3.98, 21.983], [4.327, 2.604, 19.597], [8.057, 3.654, 23.794], [8.056, 8.906, 23.794], [4.554, 5.095, 22.276], [1.116, 0.049, 20.129], [1.361, 2.606, 19.067], [7.867, 4.304, 17.714], [9.805, 9.229, 21.978], [1.063, 1.212, 23.741], [8.055, 10.343, 22.268], [9.844, 5.843, 15.508], [2.304, 4.619, 16.27], [4.833, 4.145, 18.349], [9.808, 1.254, 21.787], [4.557, 1.212, 23.74], [2.802, 3.982, 21.983], [6.614, 8.634, 18.16], [0.486, 4.084, 15.857], [4.556, 10.342, 22.269], [4.561, 0.014, 20.059], [1.053, 3.652, 23.801], [8.896, 2.583, 17.604], [3.799, 8.402, 16.614], [6.305, 6.505, 21.791], [2.805, 7.758, 23.373], [8.055, 5.342, 20.082], [2.805, 2.505, 23.368], [5.103, 1.504, 12.661], [9.806, 2.508, 23.369], [4.535, 7.834, 19.465], [9.517, 2.42, 15.628], [1.051, 8.905, 23.795], [1.055, 5.093, 22.276], [9.734, 6.415, 19.623], [8.428, 4.366, 15.737], [2.808, 1.258, 21.781], [7.74, 0.119, 19.986], [2.866, 6.479, 19.68], [4.551, 3.652, 23.797], [6.337, 6.861, 19.684], [2.706, 1.352, 19.664], [9.808, 3.977, 21.982], [8.048, 1.215, 23.738], [1.046, 5.555, 20.126], [1.061, 6.465, 23.745], [1.054, 10.345, 22.268], [6.068, 3.438, 16.785], [2.81, 6.508, 21.789], [2.804, 9.233, 21.986], [9.805, 6.504, 21.791], [8.057, 6.464, 23.746], [9.729, 10.497, 18.305], [6.107, 1.449, 19.657], [6.304, 1.255, 21.782], [4.556, 8.902, 23.794], [6.306, 7.756, 23.373], [1.884, 8.098, 19.257], [6.759, 3.215, 19.172], [9.806, 7.76, 23.37], [4.664, 5.355, 20.146], [3.634, 0.964, 15.651], [6.303, 2.507, 23.366], [8.057, 5.094, 22.274], [4.556, 6.462, 23.75], [1.44, 6.612, 15.806], [3.189, 5.462, 17.959], [6.056, 1.339, 14.684], [5.08, 1.945, 16.192], [2.482, 8.093, 15.395], [6.614, 7.41, 15.619], [9.747, 6.016, 13.527], [9.288, 2.275, 11.123], [3.716, 7.731, 13.975], [9.896, 1.867, 19.411], [8.622, 7.362, 15.87], [9.908, 8.138, 18.558], [4.12, 2.074, 11.018], [3.089, 4.955, 14.556], [6.56, 9.446, 15.516], [2.022, 0.351, 16.145], [8.083, 7.894, 20.087], [1.272, 9.141, 16.702], [5.563, 0.801, 17.706], [6.718, 8.785, 11.694], [1.306, 9.34, 12.04], [0.861, 9.358, 18.491], [3.632, 3.184, 16.909], [3.524, 0.238, 12.79], [8.295, 9.235, 18.818]]}, "structure_after_r2SCAN": {"cell_angstrom": [10.5, 10.5, 29.0], "elements": "O Si O Si O O O O O O Si O Si O O O O Si O Si O O O Si O O Si O O O O Si Si Si O O Si O Si O O O O O O O Si Si Si O Si O Si Si O Si O O O O Si O Si Si O O O O O O Si O O Hf O O O O O O O Hf O O Hf O O Hf Hf Hf Hf O O O O O Hf O O O O O Hf O Hf Hf Hf O Hf O Hf Hf O O O Hf O Hf Hf O O O O Hf O O O O O O Hf O O Hf O O Hf O O Hf Hf O O O O Ti Ti Bi O O O Bi O O O O O Ti O O O Ti O Ti O O Ti", "tags": "10001100010110110101101110011001111100011100111000100111100001000000010011211212221112221112221121211221212112211211211221221222211222112112221111111111111111111111111", "positions_angstrom": [[1.596, 3.101, 10.131], [8.499, 0.38, 6.422], [6.005, 5.307, 8.014], [9.253, 5.872, 6.957], [6.648, 2.317, 11.974], [7.032, 3.502, 9.737], [2.183, 1.842, 8.203], [8.112, 10.235, 7.865], [0.698, 2.908, 6.282], [4.891, 8.192, 11.47], [9.8, 2.844, 7.13], [9.836, 6.206, 10.768], [1.013, 1.839, 9.299], [5.594, 0.103, 7.396], [2.345, 0.205, 17.962], [9.32, 2.645, 13.662], [1.512, 9.627, 7.871], [4.662, 7.396, 12.905], [10.091, 1.973, 8.466], [9.217, 7.374, 9.842], [4.254, 4.181, 9.536], [7.318, 10.379, 5.41], [6.346, 10.161, 10.064], [3.166, 3.443, 10.548], [6.735, 10.26, 12.937], [7.854, 5.862, 6.125], [1.434, 7.113, 6.108], [0.212, 4.113, 12.152], [2.442, 8.582, 9.854], [1.994, 0.681, 5.842], [9.397, 4.352, 7.496], [1.081, 9.368, 10.407], [10.242, 2.563, 12.376], [1.816, 0.074, 12.91], [1.554, 9.908, 14.414], [4.722, 5.79, 12.888], [5.011, 2.874, 6.207], [5.503, 6.865, 5.907], [4.252, 7.87, 5.915], [7.837, 7.922, 10.588], [0.986, 0.45, 10.078], [8.22, 0.777, 15.18], [9.069, 6.907, 8.22], [4.816, 9.271, 5.199], [10.265, 8.614, 9.854], [2.898, 4.463, 11.765], [7.745, 3.146, 11.193], [2.5, 8.381, 8.263], [2.096, 2.129, 6.598], [8.59, 2.023, 6.4], [3.654, 4.599, 13.175], [5.71, 4.23, 5.626], [5.738, 3.947, 8.89], [9.573, 5.28, 12.099], [8.116, 4.59, 11.834], [6.876, 0.192, 14.571], [6.236, 7.743, 13.36], [1.685, 7.072, 7.727], [0.053, 6.23, 5.989], [9.991, 10.393, 6.116], [1.025, 9.971, 6.341], [4.325, 3.198, 13.591], [6.66, 10.376, 8.578], [6.28, 5.552, 6.413], [3.852, 8.416, 7.382], [5.303, 1.534, 5.325], [3.381, 3.003, 6.173], [5.571, 2.79, 7.752], [1.128, 8.597, 5.513], [0.933, 1.457, 12.654], [5.718, 0.02, 5.772], [2.946, 6.941, 5.422], [9.058, 5.659, 17.757], [4.166, 9.521, 18.118], [5.829, 9.34, 21.901], [5.846, 5.829, 17.957], [0.404, 1.616, 16.098], [5.827, 4.094, 21.902], [3.865, 2.71, 19.514], [7.58, 3.768, 23.713], [7.579, 9.019, 23.714], [4.077, 5.208, 22.196], [0.668, 0.133, 20.039], [0.905, 2.689, 18.986], [7.428, 4.406, 17.598], [9.328, 9.342, 21.898], [0.586, 1.325, 23.661], [7.578, 10.456, 22.188], [9.492, 5.956, 15.479], [1.955, 4.737, 16.15], [4.403, 4.241, 18.267], [9.331, 1.367, 21.707], [4.08, 1.325, 23.66], [2.326, 4.095, 21.903], [6.164, 8.728, 18.099], [0.131, 4.192, 15.837], [4.08, 10.455, 22.189], [4.101, 0.122, 19.985], [0.576, 3.765, 23.721], [8.496, 2.718, 17.538], [3.423, 8.514, 16.537], [5.828, 6.618, 21.711], [2.328, 7.871, 23.292], [7.594, 5.458, 20.005], [2.328, 2.618, 23.288], [4.92, 1.594, 12.612], [9.329, 2.621, 23.289], [4.071, 7.935, 19.386], [9.182, 2.536, 15.585], [0.574, 9.018, 23.715], [0.578, 5.206, 22.195], [9.27, 6.527, 19.543], [8.069, 4.47, 15.637], [2.331, 1.372, 21.7], [7.272, 0.233, 19.917], [2.401, 6.568, 19.59], [4.074, 3.766, 23.716], [5.875, 6.964, 19.61], [2.25, 1.448, 19.587], [9.332, 4.09, 21.902], [7.571, 1.328, 23.658], [0.577, 5.666, 20.044], [0.584, 6.578, 23.664], [0.577, 10.458, 22.187], [5.663, 3.56, 16.675], [2.333, 6.621, 21.708], [2.327, 9.346, 21.906], [9.328, 6.617, 21.711], [7.58, 6.577, 23.666], [9.273, 10.609, 18.234], [5.645, 1.568, 19.591], [5.827, 1.368, 21.702], [4.08, 9.015, 23.714], [5.829, 7.869, 23.293], [1.44, 8.183, 19.108], [6.3, 3.316, 19.067], [9.329, 7.874, 23.29], [4.204, 5.457, 20.06], [3.28, 1.065, 15.548], [5.826, 2.62, 23.286], [7.58, 5.207, 22.193], [4.079, 6.575, 23.67], [1.109, 6.716, 15.717], [2.759, 5.559, 17.872], [5.764, 1.413, 14.636], [4.712, 2.038, 16.103], [2.156, 8.189, 15.289], [6.257, 7.528, 15.604], [9.566, 6.078, 13.496], [9.18, 2.293, 11.113], [3.454, 7.849, 13.895], [9.442, 1.97, 19.342], [8.269, 7.48, 15.767], [9.447, 8.259, 18.494], [3.951, 2.119, 10.966], [2.737, 5.014, 14.416], [6.222, 9.564, 15.511], [1.669, 0.447, 16.084], [7.622, 8.002, 20.027], [0.869, 9.242, 16.597], [5.15, 0.917, 17.64], [6.597, 8.819, 11.688], [1.196, 9.36, 12.008], [0.411, 9.463, 18.38], [3.25, 3.289, 16.798], [3.389, 0.265, 12.769], [7.844, 9.347, 18.768]]}, "run_times": ["melt and quench of 2 cells with the learned potential PET-MAD, 64 runs (167 atoms): 2,158 to 6,281 s each on 4 vCPUs (AMD EPYC, Intel Xeon).", "r²SCAN relaxation, 128 runs (167 atoms): 103 to 1,185 s each on 16 vCPUs (AMD EPYC, Intel Xeon).", "HSE06 single point, 4 runs (167 atoms): 488 to 725 s each on 16 vCPUs (AMD EPYC, Intel Xeon)."]}